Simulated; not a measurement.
{"formula": "Ta6VW", "space_group": "I4/mmm", "property": "Bader charges", "method": {"name": "r²SCAN, with Bader's analysis of the density", "program": "our DFT code", "known_error": "In our tests on over 100 crystals, our DFT code's and VASP's mean charges of an element differed by 0.01 e in the median, and by about 0.3 e at most, in perchlorates, where our DFT code's match a calculation with all the electrons."}, "notes": ["Sites are numbered by element in the order of the structure's list, and are given only where an element's atoms differ by 0.05 e or more.", "A Bader charge is not an oxidation state: in a salt it's usually smaller, and in an alloy it also counts how the atoms share the space.", "Our own script averages the atoms' charges, and gives any maximum of the density on a bond between two like atoms of a non-metal or metalloid to those atoms.", "Electrons between the atoms, as in an electride, count as an atom's unless the density has a maximum there.", "The values leave out spin–orbit coupling.", "The remaining notes are on the crystal's structure and ground state.", "r²SCAN can give a metal moments that are too large, or that the real one lacks, and can choose the wrong order."], "values": {"mean_charges_e": {"Ta": 0.11, "V": 0.49, "W": -1.13}, "charges_of_unlike_sites_e": {"Ta1": -0.02, "Ta2": 0.17}, "mean_basin_volumes_Å3": {"Ta": 17.6, "V": 12.3, "W": 20.8}}, "structure": {"cell": {"a": 4.587, "c": 13.167}, "sites": [["Ta", "4e", 0, 0, 0.2497], ["Ta", "8g", 0, 0.5, 0.1203], ["V", "2a", 0, 0, 0], ["W", "2b", 0, 0, 0.5]], "relaxed_in": "r²SCAN", "starting_structure": "a calculated one from the Alexandria database"}, "ground_state": {"method": "r²SCAN", "program": "our DFT code", "energy_above_hull_meV_per_atom": 37, "magnetic_order": "antiferromagnetic"}, "run_times": {"this_property": ["Our DFT code, r²SCAN single point with Bader charges (16 atoms, 392 k-points, spin-polarised): 78 s on 16 vCPUs (AMD EPYC)."]}}